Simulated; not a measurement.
{"formula": "ScTa2B6", "space_group": "P6/mmm", "property": "orbital make-up of the electronic states", "method": {"name": "r²SCAN, with Löwdin's projections of the states", "program": "our DFT code", "known_error": "In our tests on 61 crystals, our DFT code and VASP agreed within 0.05 eV on a centre and 1 point on a share nine times in ten, but another choice of orbitals often changes a share by 10 to 60% of itself, and typically moves a centre by 0.1 eV, or by 0.3 for an early metal's d and 0.7 for a metal's p."}, "notes": ["Our DFT code projects the states on free atoms' orbitals, made orthogonal by Löwdin's method, and our own script averages over energy, so counts and shares are approximate.", "A shell's centre is the mean energy of the middle 80% of its filled states, over all its element's atoms, and its marks are the means around their 10% and 90% points. Its count includes its share of the bonds, so a formally empty shell has one too.", "Energies are from the Fermi level, and states are counted down to −17 eV. A shell may have gaps between its marks, so its centre is a mean and needn't be a level. Weight in a distant band can pull a mark far out, and the centre too.", "Densities of states are of both spins, and are converged to about 5%, except beside narrow peaks and in dips. Those at the Fermi level are averaged over about 0.1 eV, so beside a steep edge they take in its tail.", "The rest of the states lies in shells that aren't named, such as most elements' outer s, or in no orbital, as between the atoms. Most metals' empty p shells aren't projected on, so their neighbours' counts and shares take in part of that weight.", "The d shell of Sc is wide enough to take in part of the neighbours' states, so its weight in the filled states and at the Fermi level can be too high.", "These states are calculated without spin–orbit coupling, which would split Ta 5d."], "caution": "The crystal's structure or ground state is in some doubt; see the notes after the results.", "values": {"filled_shells": {"Sc 3d": {"electrons_per_atom": 2.1, "centre_eV": -4.08, "lower_mark_eV": -9.7, "upper_mark_eV": -1.0}, "Ta 5d": {"electrons_per_atom": 3.9, "centre_eV": -4.71, "lower_mark_eV": -10.2, "upper_mark_eV": -1.3}, "B 2p": {"electrons_per_atom": 2.5, "centre_eV": -6.01, "lower_mark_eV": -10.7, "upper_mark_eV": -3.2}}, "states_at_the_fermi_level_per_eV_per_atom": 0.2, "mean_states_per_eV_per_atom_in_ranges_from_the_fermi_level": {"−1.5 to 0 eV": 0.11, "−0.3 to 0 eV": 0.18, "0 to 0.3 eV": 0.23, "0 to 1.5 eV": 0.31}, "shares_at_the_fermi_level_percent": {"Ta 5d": 57, "B 2p": 25, "Sc 3d": 15, "the rest": 3}, "states_at_the_fermi_level_per_eV_per_atom_of_its_element": {"Sc 3d": 0.27, "Ta 5d": 0.5, "B 2p": 0.072}}, "structure": {"cell": {"a": 5.354, "c": 3.353}, "sites": [["Sc", "1a", 0, 0, 0], ["Ta", "2c", "1/3", "2/3", 0], ["B", "6k", 0.3337, 0, 0.5]], "relaxed_in": "r²SCAN", "starting_structure": "a calculated one from the Alexandria database"}, "ground_state": {"method": "r²SCAN", "program": "our DFT code", "energy_above_hull_meV_per_atom": 15, "magnetic_order": "none"}, "notes_on_the_results": {"notes": ["Within 1.5 eV of the Fermi level the density of states, per eV and atom and averaged over about 0.1 eV, is highest (0.39) at the upper end of that range. Within 1.5 eV of the Fermi level it is lowest (0.054) at −1.00 eV.", "The remaining notes are on the crystal's structure and ground state.", "The crystal lies 15 meV per atom above another structure of this formula, one from our own calculations in space group R-3m."]}, "run_times": {"this_property": ["Our DFT code, r²SCAN single point with density of states (9 atoms, 704 k-points, 3,920-point k-mesh for the density of states): 31 s on 4 vCPUs (Intel Xeon)."]}}